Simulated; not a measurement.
{"material": "amorphous Ge₄₀Se₆₀", "family": "infrared chalcogenide glasses", "design": {"base": "Ge", "second": "Se", "second_percent": 60, "third": null, "third_percent": 0, "fourth": null, "fourth_percent": 0}, "nominal_atomic_percent": {"Ge": 40.0, "Se": 60.0}, "method": "One cell of this glass, which learned potentials quenched from the melt and DFT then relaxed. One cell's values scatter about the glass's. The melts were cooled under a load, which was chosen to bring six trial glasses near their measured densities. So fast a quench leaves more disorder than a real glass has, and the composition may really crystallise or unmix. VASP then calculated the cells in r²SCAN+rVV10 at one k-point, without spin. A cell counts as relaxed if no force is over 0.15 eV/Å. A learned potential proposes how the ions follow a strain or a field, and directions in which it slides are pinned. That can leave one cell's modulus a fifth too high. The moduli are Voigt's averages, an upper bound. Neighbours are counted within 0.4 Å of the sum of their covalent radii but not across four-membered rings, and their means are over the atoms. The mean bond length averages each kind of bond's median. The formation energy is from the elements' crystals and molecules, whose runs had their own cutoff and k-meshes, with no correction. The electrons' responses are plain r²SCAN's. The spectrum is of independent electrons on a finer mesh, with the empty bands raised by HSE06's shift. Tauc's line is fitted where α is 100,000 to 400,000 per cm. The index is at 1550 nm, from that spectrum alone. The index leaves out the defects' absorption, below the Tauc gap or under 0.25 eV in r²SCAN. A nearly gapless cell's index can be a fifth from the others'.", "check_against_measurements": {"summary": "Against measurements on chalcogenide films and glasses, this method's mean error, and its root-mean-square error in a change, were: density 3% low and 4% (32 cases, and 1 with no value); Young's modulus 14% low and 20% (32 cases); index 7% high and 11% (18 cases); dielectric constant κ 4% high and 24% (8 cases, and 2 with no value); Tauc gap 22% low and 29% (27 cases). Over amorphous materials of all sorts, they were 1% high and 2% for 50 bond lengths, and 1% high and 13% for 53 coordination numbers. Between like materials the Tauc gap did no better than predicting no change. There were too few cases to judge dielectric constant κ. No formation energy or thermal conductivity was compared.", "properties": {"density": {"bar": "met", "least_change_taken_as_resolved": "10%"}, "Young's modulus": {"bar": "missed, with an error in a change of 20%, against a bar of 13% and 44% for predicting no change", "least_change_taken_as_resolved": "22%"}, "refractive index": {"bar": "missed, with an error in a change of 11%, against a bar of 3.5% and 22% for predicting no change", "least_change_taken_as_resolved": "13%"}, "mean bond length": {"bar": "missed, with an error in a change of 2.7% among films, against a bar of 2% and 22% for predicting no change", "least_change_taken_as_resolved": "4%"}, "mean coordination number": {"bar": "missed, with an error in a change of 13% (15% among films), against a bar of 10% and 69% for predicting no change", "least_change_taken_as_resolved": "17%"}}, "failed": {"Tauc gap, between like materials": "an error in a change of 29%, against a bar of 9% and 24% for predicting no change"}}, "atoms_in_the_cell": {"Ge": 40, "Se": 60}, "density_g_per_cm3": 4.361, "youngs_modulus_gpa": 19.034, "mean_coordination": 2.74, "mean_bond_length_angstrom": 2.406, "formation_energy_ev_per_atom": -0.181, "bulk_modulus_gpa": 14.825, "shear_modulus_gpa": 7.4, "failures": [], "structure_from_the_learned_potential": {"cubic_cell_side_angstrom": 14.277, "positions_angstrom": {"Ge": [[7.227, 5.037, 5.863], [0.634, 11.211, 13.464], [8.91, 11.207, 10.197], [7.17, 14.175, 2.951], [1.018, 0.244, 6.744], [12.394, 5.292, 3.095], [13.575, 6.296, 11.956], [3.843, 0.707, 10.654], [3.591, 13.96, 13.974], [6.892, 0.255, 11.299], [4.369, 5.586, 4.75], [2.006, 7.843, 10.319], [3.987, 13.229, 4.855], [11.653, 8.874, 13.271], [13.214, 7.945, 2.047], [8.263, 9.974, 2.645], [4.732, 11.302, 1.914], [9.549, 11.614, 5.452], [8.005, 2.717, 0.747], [7.579, 9.095, 12.951], [4.486, 6.432, 8.311], [1.696, 11.099, 6.445], [11.656, 9.252, 4.024], [0.595, 0.739, 12.144], [3.131, 2.155, 5.015], [2.869, 4.297, 10.969], [8.38, 13.082, 12.935], [5.516, 8.766, 0.062], [0.881, 9.712, 9.069], [12.308, 2.311, 1.913], [5.387, 6.866, 11.61], [12.038, 3.381, 10.422], [9.125, 13.736, 7.013], [8.913, 8.385, 5.662], [8.819, 3.061, 11.966], [0.36, 13.975, 1.075], [1.493, 6.561, 4.005], [11.984, 9.162, 10.805], [9.569, 2.726, 3.974], [12.32, 0.797, 8.763]], "Se": [[2.752, 2.395, 9.43], [0.368, 9.149, 6.806], [0.237, 12.684, 5.471], [2.52, 11.381, 8.664], [11.865, 2.956, 4.393], [12.059, 6.582, 13.776], [3.168, 7.451, 5.535], [9.574, 1.474, 13.642], [5.041, 4.33, 6.741], [4.217, 10.639, 13.818], [9.472, 0.422, 3.292], [7.293, 4.239, 13.359], [2.758, 4.575, 3.335], [12.203, 3.082, 8.069], [10.57, 11.357, 3.223], [7.182, 12.231, 1.57], [1.335, 8.151, 2.254], [7.85, 11.93, 8.254], [9.153, 4.211, 2.181], [0.245, 14.236, 8.987], [8.119, 6.791, 7.252], [1.243, 7.5, 12.542], [6.106, 1.691, 1.785], [13.745, 6.118, 5.058], [5.464, 13.705, 9.528], [8.372, 2.982, 6.021], [6.508, 5.796, 3.747], [9.879, 9.083, 9.763], [0.774, 2.336, 5.784], [5.037, 1.517, 12.545], [4.616, 6.622, 13.821], [4.25, 8.658, 10.465], [7.45, 10.229, 5.151], [7.908, 2.034, 10.067], [1.619, 12.018, 1.326], [10.823, 9.653, 6.475], [13.426, 10.921, 10.199], [5.355, 4.934, 10.254], [11.422, 13.226, 7.664], [10.33, 12.571, 11.401], [12.731, 7.094, 9.878], [2.043, 5.803, 9.005], [12.941, 10.091, 0.582], [5.59, 8.906, 2.392], [9.553, 9.563, 14.178], [3.564, 10.888, 4.963], [3.422, 0.067, 6.926], [11.669, 1.141, 11.036], [2.449, 13.285, 11.736], [14.039, 4.117, 1.748], [14.028, 4.006, 11.643], [10.257, 4.755, 11.137], [6.329, 13.707, 5.119], [3.086, 0.317, 3.212], [13.385, 13.333, 13.384], [13.465, 0.342, 2.915], [6.964, 11.009, 11.643], [7.691, 7.305, 11.422], [1.776, 1.44, 0.15], [9.799, 7.574, 3.652]]}}, "structure_relaxed_by_dft": {"cubic_cell_side_angstrom": 14.278, "positions_angstrom": {"Ge": [[7.316, 5.071, 6.768], [0.529, 11.23, 13.374], [8.907, 11.268, 10.182], [7.109, 14.161, 2.894], [0.986, 0.205, 6.597], [12.355, 5.266, 2.954], [13.532, 6.324, 12.02], [3.755, 0.719, 10.665], [3.606, 13.925, 13.995], [6.856, 0.266, 11.257], [4.412, 5.441, 5.046], [1.993, 7.866, 10.437], [3.971, 13.179, 4.781], [11.604, 8.864, 13.284], [13.392, 7.993, 2.249], [8.345, 9.893, 2.667], [4.804, 11.113, 2.081], [9.601, 11.695, 5.357], [7.946, 2.715, 0.72], [7.547, 9.078, 12.884], [4.39, 6.085, 8.258], [1.695, 11.052, 6.484], [11.804, 9.51, 3.827], [0.605, 0.751, 12.134], [3.095, 2.179, 4.921], [2.781, 4.305, 11.12], [8.318, 13.13, 12.933], [5.552, 8.697, 0.055], [0.897, 9.737, 9.19], [12.282, 2.313, 1.806], [5.353, 6.8, 11.562], [12.022, 3.443, 10.375], [9.047, 13.786, 6.887], [9.334, 8.349, 5.643], [8.788, 3.077, 11.898], [0.363, 13.942, 1.081], [1.617, 6.592, 4.012], [11.934, 9.2, 10.831], [9.407, 2.742, 4.029], [12.338, 0.908, 8.633]], "Se": [[2.515, 2.39, 9.573], [0.421, 9.078, 6.947], [0.269, 12.587, 5.351], [2.499, 11.443, 8.695], [11.759, 2.95, 4.271], [11.969, 6.568, 13.778], [3.147, 7.379, 5.668], [9.534, 1.494, 13.589], [4.271, 3.968, 6.923], [4.142, 10.532, 13.996], [9.392, 0.461, 3.142], [7.279, 4.253, 13.313], [2.897, 4.635, 3.321], [12.305, 3.227, 8.025], [10.594, 11.551, 3.117], [7.143, 12.165, 1.589], [1.521, 8.254, 2.313], [7.829, 12.022, 8.259], [8.918, 4.232, 2.22], [0.214, 14.193, 8.836], [9.269, 6.686, 7.198], [1.199, 7.514, 12.659], [6.013, 1.623, 1.666], [13.712, 6.331, 4.839], [5.385, 13.78, 9.481], [8.284, 2.845, 6.053], [6.637, 6.017, 4.584], [9.899, 9.186, 9.646], [0.704, 2.289, 5.619], [5.008, 1.512, 12.533], [4.637, 6.57, 13.804], [4.236, 8.657, 10.533], [7.653, 10.07, 5.216], [7.872, 2.035, 10.011], [1.626, 11.976, 1.243], [11.136, 9.888, 6.279], [13.399, 10.963, 10.237], [5.249, 4.782, 10.326], [11.407, 13.4, 7.467], [10.311, 12.598, 11.45], [12.773, 7.157, 9.914], [1.933, 5.819, 9.163], [12.959, 10.083, 0.542], [5.81, 8.724, 2.392], [9.489, 9.556, 14.185], [3.575, 10.83, 5.018], [3.38, 0.083, 6.823], [11.679, 1.183, 10.927], [2.422, 13.259, 11.729], [14.07, 4.09, 1.69], [13.944, 4.018, 11.721], [10.196, 4.791, 11.039], [6.315, 13.641, 5.074], [3.146, 0.207, 3.057], [13.332, 13.39, 13.384], [13.4, 0.32, 2.876], [6.942, 11.042, 11.622], [7.648, 7.336, 11.3], [1.778, 1.423, 0.15], [10.026, 7.743, 3.453]]}}, "run_times": ["melt and quench on a learned NEP in LAMMPS, and an anneal on PET-MAD-S 1.6, 6 runs (100 atoms): 774 to 871 s each on 4 vCPUs (AMD EPYC, Intel Xeon).", "r²SCAN+rVV10 relaxation in VASP, 6 runs (100 atoms): 410 to 1,213 s each on 16 vCPUs (AMD EPYC, Intel Xeon).", "r²SCAN response to a field in VASP, 4 runs (100 atoms): 909 to 3,490 s each on 16 vCPUs (AMD EPYC, Intel Xeon).", "r²SCAN+rVV10 force constants in VASP, 4 runs (100 atoms): 427 to 742 s each on 16 vCPUs (AMD EPYC, Intel Xeon).", "r²SCAN+rVV10 elastic constants in VASP, 6 runs (100 atoms): 644 to 2,364 s each on 16 vCPUs (AMD EPYC, Intel Xeon).", "HSE06 levels in VASP, 4 runs (100 atoms): 181 to 262 s each on 16 vCPUs (AMD EPYC, Intel Xeon).", "r²SCAN optical spectrum in VASP, 4 runs (100 atoms): 479 to 641 s each on 16 vCPUs (AMD EPYC, Intel Xeon)."]}